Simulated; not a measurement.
{"formula": "Sr2PdAl4Si3", "space_group": "P-4m2", "property": "electric field gradients and quadrupole couplings", "method": {"name": "r²SCAN", "program": "our DFT code", "known_error": "In our tests on 74 crystals, 83 quadrupole couplings of various elements lay typically 10% from the measured ones, and within 25% four times in five, though small ones can be far off."}, "notes": ["The gradients are for atoms at rest. Vzz is the tensor's principal value of largest size. A coupling is the size of eQVzz/h, for the isotope's tabulated quadrupole moment Q (Stone, IAEA, INDC(NDS)-0833, 2021). A site's number counts its element's sites in the structure's order.", "The gradient at Pd is what is left of large parts that cancel. In our repeats of gradients over 0.3 × 10²¹ V/m² that passed our other checks, our DFT code's and VASP's sizes differed by over a quarter at 3 of 36 sites of Pd and 12 of 55 of Pt."], "caution": "Some of these results are doubtful; see the notes after them.", "values": {"sites": {"Sr": {"Vzz_1e21_V_per_m2": 2.27, "asymmetry": 0.89, "isotope": "87Sr", "quadrupole_coupling_size_MHz": 16.8, "highest_NQR_line_MHz": 2.61}, "Pd": {"Vzz_1e21_V_per_m2": -7.74, "asymmetry": 0.0, "isotope": "105Pd", "quadrupole_coupling_size_MHz": 124, "highest_NQR_line_MHz": 37.1}, "Al1": {"Vzz_1e21_V_per_m2": -1.39, "asymmetry": 0.0, "Vzz_axis": "along c", "isotope": "27Al", "quadrupole_coupling_size_MHz": 4.92, "highest_NQR_line_MHz": 1.48}, "Al2": {"Vzz_1e21_V_per_m2": -1.27, "asymmetry": 0.0, "Vzz_axis": "along c", "isotope": "27Al", "quadrupole_coupling_size_MHz": 4.49, "highest_NQR_line_MHz": 1.35}, "Al3": {"Vzz_1e21_V_per_m2": -1.86, "asymmetry": 0.33, "Vzz_axis": "at right angles to c", "isotope": "27Al", "quadrupole_coupling_size_MHz": 6.61, "highest_NQR_line_MHz": 1.94}, "Si1": {"Vzz_1e21_V_per_m2": -3.5, "asymmetry": 0.0}, "Si2": {"Vzz_1e21_V_per_m2": -0.33, "asymmetry": 0.82}}}, "structure": {"cell": {"a": 4.382, "c": 10.451}, "sites": [["Sr", "2g", 0, 0.5, 0.2439], ["Pd", "1a", 0, 0, 0], ["Al", "1c", 0.5, 0.5, 0.5], ["Al", "1d", 0, 0, 0.5], ["Al", "2g", 0, 0.5, 0.8781], ["Si", "1b", 0.5, 0.5, 0], ["Si", "2g", 0, 0.5, 0.6291]], "relaxed_in": "r²SCAN", "starting_structure": "a calculated one from the Alexandria database"}, "ground_state": {"method": "r²SCAN", "program": "our DFT code", "energy_above_hull_meV_per_atom": 95, "magnetic_order": "none"}, "notes_on_the_results": {"notes": ["By Löwdin's projections, Al1's p orbital along the axis of Vzz holds 0.75 electrons, and the two across it 0.61 each on average; Al2's p orbital along the axis of Vzz holds 0.73 electrons, and the two across it 0.61 each on average; Al3's p orbital along the axis of Vzz holds 0.86 electrons, and the two across it 0.66 each on average. These counts move charge from anions to cations, so they compare only between sites with like neighbours, and to about 0.03 electron. In our tests such counts followed large changes of a gradient, but not always those of about 10%.", "At Sr, Pd, Si1 and Si2, a coarser mesh of k-points may change the gradient by up to a quarter, or by 0.04 × 10²¹ V/m² where it is small.", "Where the asymmetry is near 1, Vzz's sign and axis say little."]}, "run_times": {"this_property": ["Our DFT code, r²SCAN single point with electric field gradients, 2 runs (10 atoms): 10 s (968 k-points) and 13 s (1,960 k-points) on 16 vCPUs (AMD EPYC).", "Our DFT code, r²SCAN single point (10 atoms, 432 k-points): 14 s on 4 vCPUs (AMD EPYC).", "Together these used 7.1 vCPU-minutes."]}}